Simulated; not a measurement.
{"formula": "Cu6Fe2SnS8", "space_group": "P-4m2", "property": "surface energy and band edges", "of": {"face": "(1 0 0)", "terminations": ["Cu2S2, with CuFe2S2 at 1.85 Å beneath it as cut", "CuSnS2, with Cu2S2 at 1.92 Å beneath it as cut"]}, "method": {"name": "r²SCAN on a slab, with HSE06 for the band edges that are marked so", "program": "dft", "known_error": "Magnets with a gap are untested, and on ten faces of other crystals ionisation energies were on average 0.8 eV too low in r²SCAN and 0.4 eV off in HSE06, and up to 1.7 and 1.1 too low."}, "notes": ["The slab was started in the crystal's magnetic order, and no other was tried at the face.", "The band edges given are the crystal's own.", "The surface stress is rough: in our test on one face of a metal, it went from 0.8 to 1.9 N/m with the mesh and the thickness.", "The moments are sizes, for each element's outermost atoms, however deep those lie. Each is within a sphere whose radius is about 0.4 of its atom's shortest bond, so a change in that bond at the face changes the value by that alone.", "The cut breaks 7.4 Cu–S (2.28 to 2.34 Å) and 2.5 Sn–S (2.43 Å) bonds per nm², for the two new faces together.", "The slab's two sides differ, so its energy and stress are their means, and any pair of numbers is in the order of the terminations.", "The slab's atoms weren't shaken in DFT, so any distortion that orders the orbitals at the face may have been missed. In our tests with a U on six faces whose ions have a choice of orbitals, shaking lowered two surface energies, by 12 and 23%.", "The slab is bare and stoichiometric. A learned potential (PET-OMat) chose its cut and starting positions, from which r²SCAN relaxed it, with its middle held. A reconstruction may have been missed.", "The values leave out spin–orbit coupling.", "The remaining notes are on the crystal's structure and ground state.", "r²SCAN can choose the wrong magnetic order, or give one to a crystal that really has none."], "caution": "Some of these results are doubtful; see the notes after them.", "structure": {"cell": {"a": 7.555, "c": 5.341}, "sites": [["Cu", "2g", 0, 0.5, 0.5035], ["Cu", "4h", 0.2515, 0.2515, 0], ["Fe", "1a", 0, 0, 0], ["Fe", "1d", 0, 0, 0.5], ["Sn", "1c", 0.5, 0.5, 0.5], ["S", "4j", 0.2427, 0, 0.251], ["S", "4k", 0.2358, 0.5, 0.242]], "relaxed_in": "r²SCAN", "starting_structure": "a measured one from the Crystallography Open Database", "slab": {"atoms": 51, "thickness_A": 22.7, "surface_cell": {"a": 5.34, "b": 7.56, "gamma": 90.0}}}, "values": {"mean_surface_energy_J_per_m2": 0.57, "ionisation_energy_eV": [5.78, 5.4], "electron_affinity_eV": [5.51, 5.13], "ionisation_energy_hse06_eV": [6.36, 5.66], "electron_affinity_hse06_eV": [5.32, 4.62], "work_function_eV": [5.78, 5.4], "mean_tensile_surface_stress_averaged_over_directions_N_per_m": 0.4, "outer_atoms_move_out_from_slab_middle_A": [{"Cu": -0.52, "S": {"least": -0.1, "greatest": 0.47}}, {"Cu": -0.58, "Sn": 0.1, "S": 0.07}], "moment_within_spheres_of_topmost_atoms_μB": [{"Fe": 3.02}, {"Fe": 3.06}], "their_moment_within_spheres_in_the_crystal_μB": [{"Fe": 3.07}, {"Fe": 3.07}]}, "ground_state": {"method": "r²SCAN", "program": "dft", "energy_above_hull_meV_per_atom": 9, "magnetic_order": "ferrimagnetic"}, "notes_on_the_results": {"notes": ["The slab has no gap. That may be because its faces have states of their own or charge passes between them, but also because its d or f electrons have filled other orbitals than in the crystal, so all its values are doubtful.", "HSE06 was run on a mesh that is coarse for a slab with no gap, so its band edges are less sure.", "The remaining notes are on the crystal's structure and ground state.", "Calculated moments can open a gap as narrow as this crystal's in one that is really a metal, as r²SCAN's do in TaSe₂, though a real gap may also be wider."]}, "run_times": {"this_property": ["The learned potential PET-OMat, first guess at the structure, which DFT may not use (17 atoms): 8 s on 4 vCPUs (Intel Xeon).", "The learned potential PET-OMat, screening and relaxations of candidate slabs, 4 runs (at most 96 atoms): from 49 s (1 face) to 5.3 min (12 faces) on 16 vCPUs, summing to 8.7 min.", "r²SCAN relaxation in a fixed cell, 8 runs (spin-polarised, cell with vacuum): from 75 s (34 atoms, 15 k-points, 6 steps) to 6.5 min (85 atoms, 16 k-points, 5 steps) on 16 vCPUs (AMD EPYC), summing to 22 min.", "r²SCAN single point, 21 runs (spin-polarised): from 22 s (34 atoms, 6 k-points, cell with vacuum) to 14 min (102 atoms, 40 k-points, cell with vacuum) on 16 vCPUs (AMD EPYC), summing to 1.7 h.", "r²SCAN single point, 3 runs (17 atoms, spin-polarised): from 73 s (120 k-points) to 1.8 min (132 k-points) on 4 vCPUs (AMD EPYC), summing to 4.7 min.", "r²SCAN single point with band energies (51 atoms, 18 k-points, bands at 18 k-points, spin-polarised, cell with vacuum): 2.6 min on 16 vCPUs (AMD EPYC).", "r²SCAN single point with band energies, 2 runs (17 atoms, bands at 1 k-point, spin-polarised): 20 s (36 k-points) and 28 s (64 k-points) on 4 vCPUs (AMD EPYC).", "HSE06 single point with band energies (17 atoms, 36 k-points, bands at 5 k-points, spin-polarised): 75 s on 16 vCPUs (AMD EPYC).", "HSE06 single point, 3 runs (spin-polarised, cell with vacuum): from 3.6 min (34 atoms, 6 k-points) to 13 min (51 atoms, 9 k-points) on 16 vCPUs (AMD EPYC), summing to 22 min.", "Together these used 42 vCPU-hours.", "These runs were for 5 cuts of its faces together."]}}